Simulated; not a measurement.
{"formula": "Mg5Bi2", "space_group": "C2/c", "property": "plasma frequency and Fermi velocity", "method": {"name": "r²SCAN+rVV10", "program": "The DFT code and BoltzTraP2 26.3.1", "known_error": "In our tests on 28 metals, its plasma frequencies missed the measured ones by 13% in the median and were mostly too high, most of all in the magnets Fe and FeSn, at 1.7 and 2.6 times the measured."}, "notes": ["BoltzTraP2 interpolated the bands from 3345 irreducible k-points. The sums over the Fermi surface are at 300 K, without spin–orbit coupling. The plasma frequency is Drude's, unscreened. All electrons are taken to have one mean free path λ, which isn't calculated. Correlations that make electrons heavier are left out."], "values": {"plasma_frequency_eV": 3.56, "rms_fermi_velocity_1e5_m_per_s": 5.41, "resistivity_times_mean_free_path_1e-16_ohm_m2": 23.0, "lowest_plasma_frequency_eV": 2.47, "highest_plasma_frequency_eV": 4.0, "resistivity_times_mean_free_path_along_best_axis_1e-16_ohm_m2": 18.9, "resistivity_times_mean_free_path_along_worst_axis_1e-16_ohm_m2": 39.8}, "structure": {"cell": {"a": 16.26, "b": 5.546, "c": 7.775, "beta": 90.58}, "sites": [["Mg", "4e", 0, 0.188, 0.25], ["Mg", "8f", 0.1525, 0.1782, 0.9691], ["Mg", "8f", 0.2206, 0.3511, 0.3181], ["Bi", "8f", 0.0927, 0.3046, 0.5967]], "relaxed_in": "r²SCAN+rVV10", "starting_structure": "a calculated one from the Alexandria database"}, "ground_state": {"method": "r²SCAN+rVV10", "program": "dft", "energy_above_hull_meV_per_atom": 146, "magnetic_order": "none"}, "notes_on_the_results": {"notes": ["The plasma frequency is 4.00 eV along b, 3.99 at 4° from [101] and 2.47 at 29° from c, with a root mean square of 3.56. On their own k-mesh, these sums have 0.42 states per eV and atom at the Fermi level.", "The resistivity times λ is 18.9 × 10⁻¹⁶ Ω m² at 6° from [101], 19.1 along b and 39.8 at 31° from c, with a harmonic mean of 23.0."]}, "run_times": {"this_property": ["r²SCAN+rVV10 single point with band energies, 10 runs (14 atoms, 144 k-points): from 12 s (bands at 164 k-points) to 70 s (bands at 1,672 k-points) on 16 vCPUs, summing to 5.3 min.", "BoltzTraP2, band interpolation and Boltzmann transport, 4 runs (14 atoms): from 4 s (6 bands, 65 irreducible k-points) to 13 s (7 bands, 1,214 irreducible k-points) on 4 vCPUs (Intel Xeon), summing to 28 s.", "BoltzTraP2, band interpolation and Boltzmann transport (14 atoms, 7 bands, 3,345 irreducible k-points): 49 s on 32 vCPUs (AMD EPYC).", "Together these used 1.9 vCPU-hours."]}}